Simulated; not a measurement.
{"formula": "Sr2In3Ge", "space_group": "Cm", "property": "Bader charges", "method": {"name": "r²SCAN, with Bader's analysis of the density", "program": "our DFT code", "known_error": "In our tests on over 100 crystals, our DFT code's and VASP's mean charges of an element differed by 0.01 e in the median, and by about 0.3 e at most, in perchlorates, where our DFT code's match a calculation with all the electrons."}, "notes": ["Sites are numbered by element in the order of the structure's list, and are given only where an element's atoms differ by 0.05 e or more.", "A Bader charge is not an oxidation state: in a salt it's usually smaller, and in an alloy it also counts how the atoms share the space.", "Our own script averages the atoms' charges, and gives any maximum of the density on a bond between two like atoms of a non-metal or metalloid to those atoms.", "Electrons between the atoms, as in an electride, count as an atom's unless the density has a maximum there."], "values": {"mean_charges_e": {"Sr": 1.32, "In": -0.51, "Ge": -1.11}, "charges_of_unlike_sites_e": {"In1": -0.36, "In2": -0.76, "In3": -0.42}, "mean_basin_volumes_Å3": {"Sr": 21.2, "In": 32.2, "Ge": 32.4}}, "structure": {"cell": {"a": 11.82, "b": 4.748, "c": 7.8, "beta": 128.42}, "sites": [["Sr", "2a", 0, 0, 0], ["Sr", "2a", 0.1263, 0, 0.6335], ["In", "2a", 0.3965, 0, 0.2245], ["In", "2a", 0.4024, 0, 0.6123], ["In", "2a", 0.7255, 0, 0.3856], ["Ge", "2a", 0.7166, 0, 0.0067]], "relaxed_in": "r²SCAN", "starting_structure": "a calculated one from the Alexandria database"}, "ground_state": {"method": "r²SCAN", "program": "our DFT code", "energy_above_hull_meV_per_atom": 76, "magnetic_order": "none"}, "run_times": {"this_property": ["Our DFT code, r²SCAN single point with Bader charges (6 atoms, 576 k-points): 58 s on 4 vCPUs (AMD EPYC)."]}}